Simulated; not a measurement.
{"formula": "FeZr6Cl14", "space_group": "Cmce", "property": "Bader charges", "method": {"name": "r²SCAN+rVV10, with Bader's analysis of the density", "program": "our DFT code", "known_error": "In our tests on over 100 crystals, our DFT code's and VASP's mean charges of an element differed by 0.01 e in the median, and by about 0.3 e at most, in perchlorates, where our DFT code's match a calculation with all the electrons."}, "notes": ["Sites are numbered by element in the order of the structure's list, and are given only where an element's atoms differ by 0.05 e or more.", "A Bader charge is not an oxidation state: in a salt it's usually smaller, and in an alloy it also counts how the atoms share the space.", "Our own script averages the atoms' charges, and gives any maximum of the density on a bond between two like atoms of a non-metal or metalloid to those atoms.", "The remaining notes are on the crystal's structure and ground state.", "The gap of a halide in r²SCAN+rVV10 is typically 25 to 35% too narrow, by our tests."], "values": {"mean_charges_e": {"Fe": -2.21, "Zr": 1.96, "Cl": -0.68}, "charges_of_unlike_sites_e": {"Zr1": 1.92, "Zr2": 1.98, "Cl1": -0.65, "Cl2": -0.71, "Cl3": -0.73, "Cl4": -0.67, "Cl5": -0.67}, "mean_basin_volumes_Å3": {"Fe": 20.8, "Zr": 13.3, "Cl": 29.5}}, "structure": {"cell": {"a": 14.314, "b": 12.76, "c": 11.774}, "sites": [["Fe", "4a", 0, 0, 0], ["Zr", "8f", 0, 0.155, 0.1131], ["Zr", "16g", 0.1219, 0.0739, 0.8809], ["Cl", "8d", 0.2536, 0, 0], ["Cl", "8e", 0.25, 0.3401, 0.25], ["Cl", "8f", 0, 0.1571, 0.7398], ["Cl", "16g", 0.1245, 0.0868, 0.2487], ["Cl", "16g", 0.1241, 0.2455, 0.9927]], "relaxed_in": "r²SCAN+rVV10", "starting_structure": "a calculated one from the Materials Project"}, "ground_state": {"method": "r²SCAN+rVV10", "program": "our DFT code", "energy_above_hull_meV_per_atom": 0, "magnetic_order": "none"}, "notes_on_the_results": {"notes": ["The basins leave out 4% of the cell, where the density is under 0.001 electrons per bohr³."]}, "run_times": {"this_property": ["Our DFT code, r²SCAN+rVV10 single point with Bader charges (42 atoms, 36 k-points): 1.9 min on 16 vCPUs (Intel Xeon)."]}}